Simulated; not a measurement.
{"formula": "YMnO3", "space_group": "P6_3cm", "property": "relaxed structure and ground state", "method": {"name": "r²SCAN", "program": "dft", "in_general": "The crystal is relaxed with density functional theory in a plane-wave PAW code, using r²SCAN, a meta-GGA functional, with spin. DFT starts from a learned potential's guess (PET-MAD or PET-OMat) where that lies near the starting structure, and from the starting structure too where the guess goes far. A few collinear magnetic orders are tried wherever a moment survives, and the relaxation keeps the starting symmetry unless such an order lowers it. All this is at 0 K, for perfectly ordered crystals, without zero-point energy, spin–orbit coupling, a Hubbard U or long-range dispersion forces."}, "structure": {"cell": {"a": 6.116, "c": 11.442}, "sites": [["Y", "2a", 0, 0, 0], ["Y", "4b", "1/3", "2/3", 0.045], ["Mn", "6c", 0.3339, 0, 0.276], ["O", "2a", 0, 0, 0.2986], ["O", "4b", "1/3", "2/3", 0.2574], ["O", "6c", 0.3062, 0, 0.1133], ["O", "6c", 0.3599, 0, 0.4385]], "relaxed_in": "r²SCAN", "starting_structure": "a measured one from the Crystallography Open Database", "before_relaxation": {"space_group": "P6_3cm", "cell": {"a": 6.139, "c": 11.407}, "sites": [["Y", "2a", 0, 0, 0], ["Y", "4b", "1/3", "2/3", 0.0408], ["Mn", "6c", 0.3352, 0, 0.2743], ["O", "2a", 0, 0, 0.2961], ["O", "4b", "1/3", "2/3", 0.2557], ["O", "6c", 0.3083, 0, 0.1116], ["O", "6c", 0.3587, 0, 0.4371]]}}, "values": {"volume_Å3_per_atom": 12.35, "density_g_per_cm3": 5.16, "formation_energy_eV_per_atom": -3.035, "cohesive_energy_eV_per_atom": 6.21, "band_gap_eV": 0.99, "least_direct_gap_eV": 0.99, "magnetic_order": "ferrimagnetic", "net_spin_moment_μB_per_formula_unit": 1.33, "largest_atomic_spin_moment_μB": 3.17}, "measured": ["Measured at 293 K: a = 6.139 Å and c = 11.407 Å (Acta Crystallographica C, 2001; COD 2011820). The relaxed volume is 0.4% smaller. In the measured cell, the relaxed fractional coordinates put every atom within 0.03 Å of its measured place."], "notes_on_the_results": {"notes": ["Relaxed YMnO₃: space group P6_3cm, 30 atoms in the primitive cell, 12.35 Å³ per atom, 5.16 g/cm³", "Neighbours: Y1 and Y2 have 7 O at 2.27 to 2.43 Å. Mn has 5 O (2 at 1.87, 2 at 2.05 and 1 at 2.06 Å) [MnO₅ trigonal bipyramid]. O1 and O2 have 3 Mn at 2.05 to 2.06 Å and 1 Y at 2.30 to 2.43 Å. O3 and O4 have 1 Mn at 1.87 Å and 3 Y at 2.27 to 2.31 Å. The shortest Y–Mn distance is 3.28 Å, Mn–Mn 3.53 Å and Y–Y 3.53 Å.", "Formation energy: −3.035 eV per atom, from hcp Y (space group P6_3/mmc, ferromagnetic in r²SCAN, unlike the real metal; the moments lower it by about 40 meV per atom), antiferromagnetic δ-Mn (space group Im-3m, lower in r²SCAN than its usual form) and O₂ molecules.", "Magnetism: undecided, since the lowest states are too close to rank with confidence. One has opposed spins and no net moment, and the results here are for another, which is ferrimagnetic, with a net moment of 1.33 μB per formula unit (μ₀M = 0.252 T). Spins are opposed in 2/3 of the Mn–Mn pairs at 3.53 Å. The moments within atomic spheres, whose radii are about 0.4 of each atom's shortest bond and so grow with it, are Mn 3.17 and −3.11 μB.", "This is the lowest state found from 13 collinear starts. On the structure relaxed from parallel spins, rougher runs with fewer k-points give the states these energies in meV per Mn, by the share of Mn–Mn pairs that are opposed: this order (2/3 at 3.55 Å and 4/9 at 6.07 Å), −37; 2/3 at 3.55 Å and 5/9 at 6.07 Å, −37; 2/3 at 3.55 Å and 2/3 at 6.07 Å, −35; 4/9 at 3.55 Å and 2/9 at 6.07 Å, −21; parallel, 0. With each relaxed and with the full k-points, this state lies 39 meV per Mn below parallel spins. The list leaves out further states, from −20 up. In the list, the state at 0 is a metal.", "Band gap (r²SCAN): 0.99 eV, direct, at Γ. Both edges belong to the majority spin."], "on_the_method": {"caveats": ["Its ground state is ferrimagnetic by opposed spins, unequal in size or number, on sites that are all alike in the starting structure."]}}, "run_times": {"this_calculation": ["r²SCAN single point, 8 runs (spin-polarised): from 28 s (30 atoms, 32 k-points) to 9.3 min (60 atoms, 72 k-points) on 4 vCPUs (Intel Xeon), summing to 26 min.", "r²SCAN single point, 13 runs (spin-polarised): from 12 s (30 atoms, 100 k-points, light settings) to 68 s (30 atoms, 144 k-points) on 16 vCPUs, summing to 7.0 min.", "r²SCAN relaxation, 3 runs (30 atoms, spin-polarised, 5 steps): from 70 s (32 k-points) to 4.5 min (75 k-points) on 4 vCPUs, summing to 6.9 min.", "r²SCAN relaxation (60 atoms, 24 k-points, spin-polarised, 6 steps): 89 s on 16 vCPUs (AMD EPYC).", "r²SCAN single point with band energies, 2 runs (30 atoms, 144 k-points, spin-polarised): 71 s (bands at 107 k-points) and 71 s (bands at 14 k-points) on 16 vCPUs.", "Together these used 5.1 vCPU-hours."]}}